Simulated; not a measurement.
{"formula": "Sr2RhAl2", "space_group": "R-3m", "property": "magnetic ground state among collinear orders", "method": {"name": "r²SCAN", "program": "dft", "known_error": "On metals with no moment on V to Ni or in an f shell in our tests, it told rightly whether a magnet has a net moment or is an antiferromagnet in 4 of 7, gave moments to 7 of 18 that have no magnetic order, and made weak magnets' moments several times too large. Its competing phases and elements may have used any of our builds. Put on one zero, their energies agreed within 0.13 meV per atom in nine of ten, but about one magnetic run in fifty ended in another state."}, "notes": ["The moments are spins alone, and a site's is that within a sphere whose radius is about 0.4 of its atom's shortest bond.", "r²SCAN can give a metal moments that are too large, or that the real one lacks, and can choose the wrong order."], "caution": "Some of these results are doubtful; see the notes after them.", "values": {"magnetic_order": "antiferromagnetic", "kind_of_order_is_decided_in_this_method": true, "net_moment_μB_per_formula_unit": 0.0, "site_moments_μB": {"Sr": [0.04, -0.04], "Rh": [0.09, -0.09]}, "list_of_orders": [{"order": "the ground state's order (spins opposed in all of the Rh–Rh pairs at 10.01 Å)", "energy_meV_per_magnetic_atom": -40}, {"order": "parallel spins", "energy_meV_per_magnetic_atom": 0}, {"order": "no moments", "energy_meV_per_magnetic_atom": 33}]}, "structure": {"cell": {"a": 4.287, "c": 28.611}, "sites": [["Sr", "6c", 0, 0, 0.4303], ["Rh", "3a", 0, 0, 0], ["Al", "6c", 0, 0, 0.3156]], "relaxed_in": "r²SCAN", "starting_structure": "a calculated one from the Alexandria database"}, "ground_state": {"method": "r²SCAN", "program": "dft", "energy_above_hull_meV_per_atom": 75}, "notes_on_the_results": {"notes": ["By their coarse meshes of k-points, the list's energies can be several meV off.", "Spins are parallel out to 8.57 Å, and opposed in all of the Rh–Rh pairs at 9.85 Å and in all at 10.75 Å. The spins form alternating (001) layers, 9.5 Å apart.", "This is the lowest state found from five collinear starts. The list's distances and energies, per Rh, are from rougher runs with fewer k-points, on the structure relaxed from parallel spins. With the two compared states relaxed and with the full k-points, this state lies 28 meV per Rh below parallel spins."]}}